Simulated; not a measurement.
{"formula": "Rb2Ag2ZrSe4", "space_group": "C222", "property": "electric field gradients and quadrupole couplings", "method": {"name": "r²SCAN+rVV10", "program": "dft", "known_error": "In our tests on 74 crystals, 83 quadrupole couplings of various elements lay typically 10% from the measured ones, and within 25% four times in five, though small ones can be far off."}, "notes": ["The gradients are for atoms at rest. Vzz is the tensor's principal value of largest size. A coupling is the size of eQVzz/h, for the isotope's tabulated quadrupole moment Q (Stone, IAEA, INDC(NDS)-0833, 2021). A site's number counts its element's sites in the structure's order.", "The remaining notes are on the crystal's structure and ground state.", "r²SCAN+rVV10 puts Cu's and Ag's filled d levels too high, so such a compound's gap is typically 0.6 to 1.1 eV too narrow, and can close."], "caution": "Some of these results are doubtful; see the notes after them.", "values": {"sites": {"Rb": {"Vzz_1e21_V_per_m2": -1.42, "asymmetry": 0.9, "Vzz_axis": "at 18° to its shortest bond (to Se)", "isotope": "87Rb", "quadrupole_coupling_size_MHz": 4.59, "highest_NQR_line_MHz": 2.59}, "Ag1": {"Vzz_1e21_V_per_m2": -2.79, "asymmetry": 0.59}, "Ag2": {"Vzz_1e21_V_per_m2": -2.87, "asymmetry": 0.66}, "Zr": {"Vzz_1e21_V_per_m2": -0.28, "asymmetry": 0.47, "isotope": "91Zr", "quadrupole_coupling_size_MHz": 1.19, "highest_NQR_line_MHz": 0.342}, "Se": {"Vzz_1e21_V_per_m2": 11.4, "asymmetry": 0.7}}}, "structure": {"cell": {"a": 6.198, "b": 13.834, "c": 6.181}, "sites": [["Rb", "4k", 0.25, 0.25, 0.2655], ["Ag", "2a", 0, 0, 0], ["Ag", "2c", 0.5, 0, 0.5], ["Zr", "2b", 0, 0.5, 0], ["Se", "8l", 0.2344, 0.3899, 0.7665]], "relaxed_in": "r²SCAN+rVV10", "starting_structure": "a calculated one, made by putting other elements into a structure from the Materials Project or the Crystallography Open Database and relaxing it with the learned potential PET-OMat"}, "ground_state": {"method": "r²SCAN+rVV10", "program": "dft", "energy_above_hull_meV_per_atom": 0, "magnetic_order": "none"}, "notes_on_the_results": {"notes": ["Where the asymmetry is near 1, Vzz's sign and axis say little."]}, "run_times": {"this_property": ["r²SCAN+rVV10 single point with electric field gradients (9 atoms, 144 k-points): 50 s on 4 vCPUs (Intel Xeon)."]}}